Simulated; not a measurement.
{"formula": "HgRh2S4", "space_group": "Fd-3m", "property": "band gap", "method": {"name": "HSE06, without phonons or spin–orbit coupling, but for the values that name the coupling", "program": "dft", "known_error": "In our tests on 13 compounds of Ru, Rh or Os without moments, to which it gave under 2.3 eV, HSE06's gap was always wider than the measured one, by 0.35 eV on average."}, "notes": ["HSE06's band edges were sought on its k-mesh, at points where the ground state's bands lie at or near their edges, and where its own levels pointed to a narrower gap. So a place that symmetry doesn't fix is usually taken from those bands, and is only rough.", "The change that spin–orbit coupling makes to the gap is from HSE06 made self-consistent with it.", "Coordinates of k are in the reciprocal axes of the conventional cell."], "values": {"band_gap_eV": 1.69, "gap_type": "indirect", "valence_top_at": "near k = (0.5, 0.5, 0)", "conduction_bottom_at": "near k = (0.83, 0, 0)", "least_direct_gap_eV": 1.82, "least_direct_gap_at": "near k = (0.79, 0, 0)", "band_gap_with_spin_orbit_eV": 1.7, "least_direct_gap_with_spin_orbit_eV": 1.77}, "structure": {"origin_choice": 2, "cell": {"a": 10.212}, "sites": [["Hg", "8a", 0.125, 0.125, 0.125], ["Rh", "16d", 0.5, 0.5, 0.5], ["S", "32e", 0.2683, 0.2683, 0.2683]], "relaxed_in": "r²SCAN", "starting_structure": "a calculated one, made by putting other elements into a structure from the Materials Project or the Crystallography Open Database and relaxing it with the learned potential PET-OMat"}, "ground_state": {"method": "r²SCAN", "program": "dft", "energy_above_hull_meV_per_atom": 0, "band_gap_eV": 0.86, "band_gap_with_spin_orbit_eV": 0.87, "magnetic_order": "none"}, "run_times": {"this_property": ["HSE06 single point with band energies, 2 runs (14 atoms, bands at 3 k-points): 11 s (16 k-points) and 28 s (4×4×4 k-mesh) on 16 vCPUs (AMD EPYC).", "HSE06+SOC single point with band energies (14 atoms, 16 k-points, bands at 3 k-points): 92 s on 16 vCPUs (AMD EPYC).", "Together these used 35 vCPU-minutes."]}}